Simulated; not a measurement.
{"formula": "Sr3RhRu2O9", "space_group": "P-3m1", "property": "orbital make-up of the electronic states", "method": {"name": "r²SCAN, with Löwdin's projections of the states", "program": "our DFT code", "known_error": "In our tests on 61 crystals, our DFT code and VASP agreed within 0.05 eV on a centre and 1 point on a share nine times in ten, but another choice of orbitals often changes a share by 10 to 60% of itself, and typically moves a centre by 0.1 eV, or by 0.3 for an early metal's d and 0.7 for a metal's p."}, "notes": ["Our DFT code projects the states on free atoms' orbitals, made orthogonal by Löwdin's method, and our own script averages over energy, so counts and shares are approximate.", "A shell's centre is the mean energy of the middle 80% of its filled states, over all its element's atoms, and its marks are the means around their 10% and 90% points. Its count includes its share of the bonds, so a formally empty shell has one too.", "What a shell has below the lowest energy that is counted, as in the 2s bands of N, O and F, is left out, so its count can be short.", "Energies are from the Fermi level, and states are counted down to −12 eV. A shell may have gaps between its marks, so its centre is a mean and needn't be a level. Weight in a distant band can pull a mark far out, and the centre too.", "Densities of states are of both spins, and are converged to about 5%, except beside narrow peaks and in dips. Those at the Fermi level are averaged over about 0.1 eV, so beside a steep edge they take in its tail.", "The rest of the states lies in shells that aren't named, such as most elements' outer s, or in no orbital, as between the atoms. Most metals' empty p shells aren't projected on, so their neighbours' counts and shares take in part of that weight.", "The empty d shell of Sr is projected on for the shares, and not for the counts.", "The d shell of Sr is wide enough to take in part of the neighbours' states, so its weight at the Fermi level can be too high.", "The remaining notes are on the crystal's structure and ground state.", "Without a U, r²SCAN can turn an insulating oxide or halide with moments into a metal.", "The ground state leaves out spin–orbit coupling, which is strong on Rh and Ru, and can change or remove the moments, and with them the order and any gap.", "r²SCAN can give a metal moments that are too large, or that the real one lacks, and can choose the wrong order."], "values": {"filled_shells": {"Rh 4d": {"electrons_per_atom": 7.1, "centre_eV": -3.64, "lower_mark_eV": -7.2, "upper_mark_eV": -0.7}, "Ru 4d": {"electrons_per_atom": 5.8, "centre_eV": -4.8, "lower_mark_eV": -7.7, "upper_mark_eV": -0.9}, "O 2p": {"electrons_per_atom": 5.0, "centre_eV": -4.37, "lower_mark_eV": -7.1, "upper_mark_eV": -1.7}}, "states_at_the_fermi_level_per_eV_per_atom": 0.2, "mean_states_per_eV_per_atom_in_ranges_from_the_fermi_level": {"−1.5 to 0 eV": 0.41, "−0.3 to 0 eV": 0.15, "0 to 0.3 eV": 0.31, "0 to 1.5 eV": 0.37}, "shares_at_the_fermi_level_percent": {"Ru 4d": 49, "O 2p": 27, "Rh 4d": 16, "Sr 4d": 2, "the rest": 5}, "states_at_the_fermi_level_per_eV_per_atom_of_its_element": {"Sr 4d": 0.021, "Rh 4d": 0.47, "Ru 4d": 0.73, "O 2p": 0.088}}, "structure": {"cell": {"a": 5.578, "c": 6.842}, "sites": [["Sr", "1a", 0, 0, 0], ["Sr", "2d", "1/3", "2/3", 0.3374], ["Rh", "1b", 0, 0, 0.5], ["Ru", "2d", "1/3", "2/3", 0.8321], ["O", "3e", 0.5, 0, 0], ["O", "6i", 0.168, 0.832, 0.671]], "relaxed_in": "r²SCAN", "starting_structure": "a calculated one from the Alexandria database"}, "ground_state": {"method": "r²SCAN", "program": "our DFT code", "energy_above_hull_meV_per_atom": 36, "magnetic_order": "ferromagnetic"}, "notes_on_the_results": {"notes": ["Within 1.5 eV of the Fermi level the density of states, per eV and atom and averaged over about 0.1 eV, is highest (0.75) at −0.95 eV. It stays above half of that from −1.53 to −0.58 eV, which reaches beyond those 1.5 eV. Within 1.5 eV of the Fermi level it is lowest (0.11) at −0.35 eV."]}, "run_times": {"this_property": ["Our DFT code, r²SCAN single point with density of states, 2 runs (15 atoms, 320 k-points, 1,960-point k-mesh for the density of states, spin-polarised): 46 to 74 s each on 16 vCPUs (AMD EPYC).", "Of these, the runs added for the analysis of the shells (methods run: r²SCAN) used 12 vCPU-minutes.", "Of these, the runs added for the analysis of the Fermi level (methods run: r²SCAN) used 20 vCPU-minutes.", "A calculation may also rest on runs that weren't added for it."]}}